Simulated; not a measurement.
{"material": "amorphous Ta₅₉Al₁₈Zr₁₈Ba₅ oxide", "nominal_atomic_percent": {"Al": 5.71, "Ba": 1.58, "O": 68.3, "Ta": 18.7, "Zr": 5.71}, "how_its_cells_were_made": "The learned potential PET-MAD-S 1.6 cooled 6 melts of about 98 atoms (starting temperature 4200 to 4400 K) at 92 to 97 K/ps, with its pressure corrected to DFT's, to 45% of their starting temperature, and then to 300 K in a few ps. VASP, in r²SCAN+rVV10 without spin, then relaxed each glass's atoms and volume at 0 K. Springs kept the hot anions from pairing. So fast a quench leaves more disorder than a real glass has, and the composition may really crystallise or unmix.", "cell": "Number 5 of 6. One cell's values scatter about the glass's.", "atoms_in_the_cell": {"Al": 6, "Ba": 2, "O": 66, "Ta": 18, "Zr": 5}, "structure": {"method": "A learned potential's quench, last relaxed in r²SCAN+rVV10 by our DFT code.", "cubic_cell_side_angstrom": 10.9, "positions_angstrom": {"Al": [[1.39, 3.74, 9.75], [9.22, 5.12, 4.97], [10.42, 2.6, 0.52], [3.98, 5.7, 5.82], [3.82, 3.36, 7.61], [9.47, 1.13, 8.15]], "Ba": [[4.44, 10.35, 6.18], [4.71, 9.41, 0.21]], "O": [[9.28, 9.56, 1.99], [10.55, 3.3, 2.15], [0.33, 2.64, 4.91], [3.83, 7.65, 8.3], [2.21, 6.14, 1.97], [7.73, 0.45, 9.01], [6.63, 3.95, 9.5], [10.4, 10.7, 4.39], [0.05, 2.13, 7.75], [10.38, 0.91, 1.34], [0.9, 9.45, 9.46], [10.6, 5.31, 3.94], [8.56, 2.56, 0.29], [10.6, 7.5, 0.58], [0.79, 7.73, 3.15], [1.98, 0.39, 5.51], [8.11, 9.31, 10.55], [4.8, 5.78, 10.42], [8.77, 8.21, 8.05], [8.51, 2.74, 8.5], [8.69, 6.64, 5.75], [6.18, 3.01, 2.59], [8.85, 5.53, 8.67], [6.36, 6.54, 7.15], [8.75, 1.49, 3.58], [6.88, 0.29, 1.58], [2.92, 0.27, 10.2], [6.34, 7.81, 9.46], [5.5, 1.65, 10.17], [2.51, 7.68, 10.55], [2.27, 5.93, 5.41], [8.38, 9.16, 4.7], [1.39, 9.73, 1.3], [2.07, 9.16, 7.1], [2.27, 4.02, 3.54], [4.85, 5.57, 2.49], [10.37, 10.59, 7.32], [7.85, 4.14, 4.55], [3.22, 2.93, 9.22], [6.46, 7.87, 1.61], [4.18, 5.09, 7.51], [4.7, 7.13, 5.14], [0.52, 6.98, 8.09], [9.02, 7.2, 2.9], [2.14, 4.99, 10.67], [5.83, 8.97, 4.12], [4.31, 0.87, 1.53], [6.86, 9.4, 6.75], [1.33, 2.25, 10.85], [6.78, 6.39, 3.87], [4.31, 1.35, 4.11], [8.24, 5.67, 0.39], [5.33, 2.38, 7.42], [10.17, 4.77, 6.45], [10.83, 8.4, 5.43], [1.52, 1.27, 2.93], [6.56, 0.49, 4.42], [8.44, 1.09, 6.54], [10.48, 3.93, 10.2], [1.39, 4.45, 8.15], [4.9, 4.35, 5.04], [5.43, 10.14, 8.73], [10.07, 0.7, 9.86], [2.62, 3.01, 6.34], [3.66, 8.18, 2.24], [3.83, 3.4, 1.07]], "Ta": [[7.12, 9.45, 8.65], [0.67, 3.48, 6.76], [0.65, 10.05, 6.07], [1.87, 8.1, 8.7], [1.47, 5.68, 3.74], [6.19, 4.57, 3.76], [9.61, 6.7, 7.49], [1.36, 7.88, 1.23], [5.21, 6.49, 8.66], [8.52, 4.24, 10.1], [6.66, 2.21, 8.73], [3.59, 5.21, 0.85], [5.74, 1.23, 2.79], [5.21, 7.58, 3.03], [8.34, 0.22, 4.94], [3.74, 1.85, 10.79], [9.94, 8.65, 3.59], [10.64, 1.82, 3.25]], "Zr": [[8.58, 0.21, 0.52], [8.43, 7.64, 0.99], [0.94, 0.13, 10.74], [6.84, 7.72, 5.54], [2.54, 2.12, 4.38]]}}, "density": {"method": "The volume that VASP's r²SCAN+rVV10 gave after the learned potential's quench.", "known_error": "It was 4% from the measured density (root mean square) in 45 oxide glasses and dense films.", "g_per_cm3": 6.68}, "thermal_conductivity": {"method": "Calculated by the harmonic theory of Allen and Feldman, in r²SCAN+rVV10 without spin, by our plane-wave PAW DFT code. That relaxed the cell's atoms again at its volume, to 0.003 eV/Å, and found its force constants by perturbation theory, at 500 eV and Γ. They were interpolated to 4×4×4 wavevectors, with the long-ranged forces of the Born charges. A mode's diffusivity sums its couplings to the others by the heat flux, and we gave that sum's delta function a Gaussian's standard deviation of 1.2 meV, which is four spacings of the lower half of the modes. The modes have Bose–Einstein statistics, and the structure is frozen at every temperature. Anharmonicity, the long free paths of sound waves, any electrons' heat and a film's interfaces are left out.", "known_error": "It usually reads low, and it failed its check on films. For about 55 bulk oxide glasses at room temperature, it gave a median 0.8 of the measured value, and 0.65 to 1.1 for eight in ten. About a quarter of those were measured as diffusivities, which we multiplied by our own heat capacities. For 19 oxide and nitride films the median was 0.8 too, but that range was 0.5 to 1.6, and it predicted the changes between one laboratory's films no better than assuming none. In–Zn and In–Ga–Zn oxides read 0.45 to 0.75, and no oxide of Hf or Zr could be checked. Other temperatures are nearly unchecked, and the cold values can be much lower still, as Si₃N₄'s was at 100 K.", "at_300_k_w_per_m_k": 0.712, "along_x_y_and_z_at_300_k_w_per_m_k": [0.709, 0.671, 0.755], "by_temperature_w_per_m_k": {"100 K": 0.373, "150 K": 0.499, "200 K": 0.591, "250 K": 0.66, "300 K": 0.712, "400 K": 0.778, "500 K": 0.817, "600 K": 0.841}}, "dielectric_response": {"method": "Perturbation theory in r²SCAN+rVV10 by our DFT code, on a shifted 2×2×2 mesh, with the ions' part from the harmonic modes at Γ. One soft mode can dominate that part in a cell.", "known_error": "These weren't themselves checked against measurements. In 356 oxide cells both constants were a median 2% above those of a method in VASP, whose static constant erred by about 25% against measured oxides. That one was 1.6 to 1.8 times too high for five of nine films with much La or Zr, and only 0.4 to 0.6 of the four highest measured constants, those of Nb₂O₅, SrTa₂O₆, LaLuO₃ and a bismuth borate.", "electronic_dielectric_constant": 4.0, "static_dielectric_constant": 17.5, "mean_born_charges_e": {"Al": 3.25, "Ba": 2.82, "O": -2.32, "Ta": 5.65, "Zr": 5.33}}, "run_times": ["r²SCAN+rVV10 relaxation, perturbation theory with a field and Allen–Feldman sums in our DFT code (97 atoms): 524 s on 16 vCPUs (Intel Xeon)."]}